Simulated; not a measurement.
{"formula": "RbCr(C2O4)2·2H2O", "space_group": "C2/m", "property": "orbital make-up of the electronic states", "method": {"name": "r²SCAN+U (U = 1 eV on Cr), with Löwdin's projections of the states", "program": "our DFT code", "known_error": "In our tests on eleven compounds of Cr to Ni, VASP's U, which acts on other orbitals than our DFT code's, gave the d states 1 to 9 points more of the valence edge, in one made the lowest empty state another band's, and moved the d states' centre up by up to 0.4 eV and the anion's p down by up to 0.6 in the five where those were compared, while another choice of orbitals often changes a share by 10 to 60% of itself."}, "notes": ["Our DFT code projects the states on free atoms' orbitals, made orthogonal by Löwdin's method, and our own script averages over energy, so counts and shares are approximate.", "A shell's centre is the mean energy of the middle 80% of its filled states, over all its element's atoms, and its marks are the means around their 10% and 90% points. Its count includes its share of the bonds, so a formally empty shell has one too.", "Energies are from the valence-band top, and states are counted down to −12 eV, or −17 for Rb 4p. A shell may have gaps between its marks, so its centre is a mean and needn't be a level. Weight in a distant band can pull a mark far out, and the centre too.", "The U lowers the filled states of the shell that it acts on and raises the empty ones, so these figures depend on its size.", "The shares of the highest filled and the lowest empty state are means over any states that are degenerate with them. Those within 0.3 eV can differ, since a flatter band nearby can outweigh that state.", "The rest of the states lies in shells that aren't named, such as most elements' outer s, or in no orbital, as between the atoms. Most metals' empty p shells aren't projected on, so their neighbours' counts and shares take in part of that weight.", "These states are calculated without spin–orbit coupling, which would split Rb 4p.", "The remaining notes are on the crystal's structure and ground state.", "In our tests on oxides, the gap in r²SCAN with a U missed measured ones by 0.5 eV on average, and was about as often too wide as too narrow.", "r²SCAN+U can choose the wrong magnetic order, or give one to a crystal that really has none."], "caution": "Some of these results are doubtful; see the notes after them.", "structure": {"cell": {"a": 6.648, "b": 7.22, "c": 10.214, "beta": 91.55}, "sites": [["Rb", "2a", 0, 0, 0], ["Cr", "2d", 0, 0.5, 0.5], ["H", "8j", 0.1521, 0.1122, 0.4028], ["C", "8j", 0.129, 0.3922, 0.2541], ["O", "4i", 0.2107, 0, 0.4444], ["O", "8j", 0.064, 0.3204, 0.3622], ["O", "8j", 0.1883, 0.3047, 0.1612]], "relaxed_in": "r²SCAN+U (U = 1 eV on Cr)", "starting_structure": "a measured one from the Crystallography Open Database"}, "values": {"filled_shells": {"Rb 4p": {"electrons_per_atom": 6.0, "centre_eV": -8.35, "lower_mark_eV": -8.5, "upper_mark_eV": -7.7}, "Cr 3d": {"electrons_per_atom": 4.1, "centre_eV": -2.17, "lower_mark_eV": -6.4, "upper_mark_eV": -0.3}, "H 1s": {"electrons_per_atom": 0.4, "centre_eV": -7.88, "lower_mark_eV": -9.2, "upper_mark_eV": -4.5}, "C 2p": {"electrons_per_atom": 1.9, "centre_eV": -6.5, "lower_mark_eV": -11.0, "upper_mark_eV": -2.8}, "O 2p": {"electrons_per_atom": 4.8, "centre_eV": -3.87, "lower_mark_eV": -7.9, "upper_mark_eV": -0.9}}, "shares_within_0.3_eV_of_the_valence_band_top_percent": {"O 2p": 65, "Cr 3d": 24, "C 2p": 5, "H 1s": 1, "the rest": 5}, "shares_within_0.3_eV_of_the_conduction_band_bottom_percent": {"O 2p": 42, "C 2p": 40, "Cr 3d": 13, "the rest": 5}, "shares_of_the_highest_filled_state_percent": {"O 2p": 66, "Cr 3d": 23, "C 2p": 6, "the rest": 5}, "shares_of_the_lowest_empty_state_percent": {"C 2p": 44, "O 2p": 40, "Cr 3d": 13, "the rest": 3}, "other_spins_edge_below_the_valence_band_top_eV": 0.28, "other_spins_edge_above_the_conduction_band_bottom_eV": 0.05, "top_and_bottom_have_opposite_spins": true}, "ground_state": {"method": "r²SCAN+U", "program": "our DFT code", "energy_above_hull_meV_per_atom": 46, "magnetic_order": "ferromagnetic", "kind_of_order_is_decided_in_this_method": false}, "notes_on_the_results": {"notes": ["What a shell has below the lowest energy that is counted, as in the 2s bands of N, O and F, is left out, so its count can be short. That limit may run through a band here, so the marks and centres of C 2p may depend on it.", "The highest energy at which Rb 4p holds most of the states is −8.13 eV, and the next band begins 0.20 eV above that.", "The remaining notes are on the crystal's structure and ground state.", "The magnetic order is undecided, since the lowest states are too close to rank with confidence.", "The gap depends on the order: in r²SCAN+U and on the same k-points, another state, with opposed spins and no net moment, has a gap that is 0.08 eV wider."]}, "run_times": {"this_property": ["Our DFT code, r²SCAN+U single point with density of states (20 atoms, 75 k-points, 864-point k-mesh for the density of states, spin-polarised): 47 s on 16 vCPUs (AMD EPYC)."]}}